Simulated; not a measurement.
{"material": "Pm-3m TbHg(110) on Cmcm TiSi₂(021)", "family": "joints between two conductors", "design": {"substrate": "TiSi2 Cmcm", "film": "TbHg", "fit": 1}, "method": "One abrupt interface between two stoichiometric slabs in vacuum, at 0 K, with the film strained to the substrate. Indices are on the axes of each space group's standard setting. Each crystal was relaxed beforehand in r²SCAN+rVV10 in VASP. The learned potential PET-MAD ranked its faces and endings, and with D3 chose the arrangement, and but for magnetic metals and some other magnets set the film's thinning and inner displacements and each slab's far face, which DFT holds as they are. r²SCAN+rVV10 in our DFT code (PAW, 480 eV, dipole correction) relaxed up to 6 Å on each side of the interface, and the same atoms of each slab alone, for up to three pairs of endings. The values are those of the pair with the highest work of separation less the cost of its two cuts, which is the potential's less what the bare slabs gain in DFT.", "check_against_measurements": {"summary": "The works were compared with published values for 30 pairs. The 6 pairs of solid elements, whose values rest on estimated surface energies, were 0.27 J/m² off (root mean square), but the 24 of a metal on a carbide, nitride or boride, mostly measured as liquid drops and then raised by 28% (the median by which the solid metals' calculated surface energies exceed their liquids' measured surface tensions), were 1.3 J/m² too high on average, and their differences hardly beat predicting none (1.15 against 1.26 J/m²). The work functions of 41 faces, nearly all of elements, were 0.31 eV off, and 0.11 eV too low on average. Works between other compounds, and the distance, are unchecked. About a fifth of the library was added after this comparison: most of its magnets, ordered alloys and semimetals, every crystal of over 24 atoms, and those with Pr, Nd or a noble gas.", "properties": {"work of separation": {"bar": "missed, with an error in a change of 1.18 J/m², against a bar of 0.45 and 1.44 for predicting no change", "least_change_taken_as_resolved": "1.45 J/m²"}, "contact potential": {"bar": "missed, with an error in a change of 0.41 eV, against a bar of 0.30 and 0.82 for predicting no change", "least_change_taken_as_resolved": "0.45 eV"}}}, "known_limit": "Where our DFT code holds a lanthanide's 4f shell in the core, it uses pslibrary's PAW files with an added f projector. That projector was set by agreement with VASP, so a repeat in VASP isn't wholly independent.", "warnings": ["The 4f electrons of Tb are held in the core, as for a trivalent atom, by pslibrary's PAW files with an added f projector that was set by agreement with VASP.", "Nothing tests how far the two crystals would react in time, or whether this interface could be grown. Other faces, endings or oxygen contents can give very different values."], "substrate": {"formula": "TiSi2", "space_group": "Cmcm", "lattice_lengths_A": [3.522, 13.501, 3.563], "face": "(021)", "cells_in_the_ending": 1, "outer_planes_before_relaxing": "Si, Si at 0.4 Å, Ti₂ at 1.2 Å, Si at 1.9 Å", "on_the_relaxed_bare_face": "each element's outermost atom lies at a depth of 0.0 Å for Si and 1.0 Å for Ti", "bare_work_function_eV": 4.9}, "film": {"formula": "TbHg", "space_group": "Pm-3m", "lattice_lengths_A": [3.695, 3.695, 3.695], "face": "(110)", "cells_in_the_ending": 1, "outer_planes_before_relaxing": "TbHg, TbHg at 2.6 Å", "on_the_relaxed_bare_face": "each element's outermost atom lies at a depth of 0.0 Å for Tb and 0.0 Å for Hg", "note": "The lattice lengths are the unstrained crystal's, and the bare levels the strained film's.", "bare_work_function_eV": 3.64}, "fit": "4 cells of TbHg(110) on 3 of TiSi₂(021), with [1-1-2] along [31-2], in 80.7 Å² and 112 atoms; the film is strained by +3.3% and +1.1% in the plane and −1.9% along its normal", "values": {"work_of_separation_J_per_m2": 2.46, "shortest_distance_across_A": 2.58, "contact_potential_eV": -1.26}, "standard_errors": {}, "definitions": {"work_of_separation_J_per_m2": "The energy to part the interface into two relaxed slabs, with the film still strained.", "shortest_distance_across_A": "The shortest distance between an atom of the substrate and one of the film.", "contact_potential_eV": "The film's work function less the substrate's, on the bare faces that join."}, "search": ["the learned potential PET-MAD, with D3's dispersion, relaxed 32 placings, and has a work of separation of 2.69 J/m² for this one", "TiSi₂ ends, before relaxing and in one cell of its face, in Si, Si at 0.4 Å, Ti₂ at 1.2 Å, Si at 1.9 Å", "TbHg ends, before relaxing and in one cell of its face, in TbHg, TbHg at 2.6 Å", "the potential has no spin, and was given Y in place of Tb"], "other_endings": [], "bonding": "shortest distance across 2.58 Å (Hg–Si, the film's atom first); contacts within 1.17 times their covalent radii and 0.7 Å of both atoms' shortest: Hg–Si 5.0 per nm² at 2.58–2.67 Å, Tb–Si 14.9 per nm² at 2.80–3.18 Å, Tb–Ti 5.0 per nm² at 3.10–3.40 Å", "structure": {"cell_A": [[5.284, 7.633, 0.0], [-5.284, 7.633, 0.0], [0.0, 0.0, 38.4]], "symbols": "Si Si Ti Ti Si Si Si Si Ti Ti Si Si Si Si Ti Ti Si Si Si Si Ti Ti Si Si Si Si Ti Ti Si Si Si Si Ti Ti Si Si Si Si Ti Ti Si Si Si Si Ti Ti Si Si Si Si Ti Ti Si Si Si Si Ti Ti Si Si Si Si Ti Ti Si Si Si Si Ti Ti Si Si Tb Hg Tb Hg Tb Hg Tb Hg Tb Hg Tb Hg Tb Hg Tb Hg Tb Hg Tb Hg Tb Hg Tb Hg Tb Hg Tb Hg Tb Hg Tb Hg Tb Hg Tb Hg Tb Hg Tb Hg", "substrate_atoms": 72, "positions_from_the_learned_potential_A": [[1.76, 10.29, 7.25], [-3.52, 6.15, 7.6], [-0.0, 8.67, 8.3], [-0.0, 11.91, 8.52], [0.0, 14.5, 9.12], [1.76, 10.08, 9.55], [1.76, 12.31, 10.35], [0.0, 7.74, 10.75], [-0.0, 10.3, 11.42], [-0.0, 13.61, 11.69], [1.76, 8.54, 12.31], [1.76, 11.66, 12.67], [-3.52, 6.25, 13.51], [0.0, 9.37, 13.88], [0.0, 11.93, 14.51], [0.0, 15.23, 14.75], [1.78, 10.16, 15.43], [-3.49, 5.59, 15.82], [0.0, 7.85, 16.67], [0.0, 10.94, 17.0], [0.0, 13.55, 17.52], [1.83, 9.18, 17.87], [1.64, 11.73, 18.62], [-3.75, 7.59, 18.93], [-1.76, 10.29, 7.25], [3.52, 6.15, 7.6], [-3.52, 8.67, 8.3], [1.76, 4.28, 8.52], [1.76, 6.87, 9.12], [-1.76, 10.08, 9.55], [-1.76, 12.31, 10.35], [-3.52, 7.74, 10.75], [1.76, 2.67, 11.42], [1.76, 5.97, 11.69], [-1.76, 8.54, 12.31], [-1.76, 11.66, 12.67], [3.52, 6.25, 13.51], [-3.52, 9.37, 13.87], [1.76, 4.31, 14.5], [1.75, 7.59, 14.78], [-1.77, 10.16, 15.43], [3.49, 5.58, 15.82], [-3.51, 7.81, 16.6], [1.77, 3.4, 17.07], [1.8, 5.95, 17.73], [-1.83, 9.18, 17.87], [-1.63, 11.73, 18.62], [3.76, 7.6, 18.93], [-0.0, 2.65, 7.25], [-0.0, 6.15, 7.6], [3.52, 8.67, 8.3], [-1.76, 4.28, 8.52], [-1.76, 6.87, 9.12], [-0.0, 2.44, 9.55], [-0.0, 4.68, 10.35], [3.52, 7.74, 10.75], [-1.76, 2.67, 11.42], [-1.76, 5.97, 11.69], [-0.0, 0.9, 12.31], [-0.0, 4.03, 12.67], [0.0, 6.25, 13.51], [3.52, 9.37, 13.87], [-1.76, 4.3, 14.5], [-1.74, 7.59, 14.78], [0.0, 2.57, 15.39], [0.0, 5.63, 15.87], [3.52, 7.81, 16.6], [-1.76, 3.4, 17.07], [-1.79, 5.95, 17.73], [0.0, 1.59, 17.67], [0.0, 4.01, 18.66], [0.01, 7.62, 19.01], [-0.0, 9.68, 31.13], [2.63, 7.78, 31.15], [2.64, 9.68, 28.6], [0.0, 7.77, 28.62], [0.0, 9.68, 26.04], [2.64, 7.77, 26.04], [2.63, 9.71, 23.47], [-0.01, 7.8, 23.52], [0.01, 9.93, 20.65], [2.37, 7.81, 21.1], [-0.0, 5.86, 31.13], [2.63, 3.96, 31.15], [2.64, 5.86, 28.6], [0.0, 3.96, 28.62], [0.0, 5.86, 26.04], [2.64, 3.95, 26.04], [2.67, 5.88, 23.51], [-0.01, 3.91, 23.6], [0.01, 5.66, 21.01], [2.59, 3.96, 21.04], [-0.0, 2.05, 31.13], [-2.65, 7.78, 31.15], [-2.64, 9.68, 28.6], [0.0, 0.14, 28.62], [0.0, 2.04, 26.04], [-2.64, 7.77, 26.04], [-2.64, 9.71, 23.48], [-0.0, 0.14, 23.46], [0.02, 1.88, 20.77], [-2.35, 7.8, 21.09], [-0.0, 13.5, 31.13], [-2.65, 3.96, 31.15], [-2.64, 5.86, 28.6], [0.0, 11.59, 28.62], [0.0, 13.5, 26.04], [-2.64, 3.95, 26.04], [-2.67, 5.88, 23.5], [-0.0, 11.59, 23.43], [-0.0, 13.46, 20.7], [-2.56, 3.96, 21.04]], "relaxed_positions_A": [[1.76, 10.29, 7.25], [-3.52, 6.15, 7.6], [-0.0, 8.67, 8.3], [-0.0, 11.91, 8.52], [0.0, 14.5, 9.12], [1.76, 10.08, 9.55], [1.76, 12.31, 10.35], [0.0, 7.74, 10.75], [-0.0, 10.3, 11.42], [-0.0, 13.61, 11.69], [1.76, 8.54, 12.31], [1.76, 11.66, 12.67], [-3.52, 6.25, 13.51], [0.0, 9.38, 13.91], [0.0, 11.96, 14.52], [0.0, 15.25, 14.8], [1.77, 10.19, 15.48], [-3.5, 5.64, 15.83], [-0.0, 7.87, 16.71], [0.0, 11.0, 17.09], [0.0, 13.6, 17.58], [1.81, 9.23, 17.9], [1.67, 11.8, 18.68], [-3.7, 7.6, 18.96], [-1.76, 10.29, 7.25], [3.52, 6.15, 7.6], [-3.52, 8.67, 8.3], [1.76, 4.28, 8.52], [1.76, 6.87, 9.12], [-1.76, 10.08, 9.55], [-1.76, 12.31, 10.35], [-3.52, 7.74, 10.75], [1.76, 2.67, 11.42], [1.76, 5.97, 11.69], [-1.76, 8.54, 12.31], [-1.76, 11.66, 12.67], [3.52, 6.25, 13.51], [-3.52, 9.38, 13.9], [1.76, 4.34, 14.52], [1.75, 7.6, 14.82], [-1.77, 10.19, 15.48], [3.5, 5.64, 15.83], [-3.51, 7.84, 16.65], [1.77, 3.44, 17.15], [1.8, 6.01, 17.76], [-1.81, 9.23, 17.9], [-1.67, 11.8, 18.67], [3.71, 7.6, 18.96], [-0.0, 2.65, 7.25], [-0.0, 6.15, 7.6], [3.52, 8.67, 8.3], [-1.76, 4.28, 8.52], [-1.76, 6.87, 9.12], [-0.0, 2.44, 9.55], [-0.0, 4.68, 10.35], [3.52, 7.74, 10.75], [-1.76, 2.67, 11.42], [-1.76, 5.97, 11.69], [0.0, 0.9, 12.31], [0.0, 4.03, 12.67], [0.0, 6.25, 13.51], [3.52, 9.38, 13.9], [-1.76, 4.34, 14.52], [-1.75, 7.6, 14.82], [0.0, 2.6, 15.43], [-0.0, 5.66, 15.89], [3.51, 7.84, 16.65], [-1.77, 3.44, 17.15], [-1.8, 6.01, 17.76], [0.0, 1.62, 17.73], [0.0, 4.07, 18.7], [-0.0, 7.63, 19.04], [0.0, 9.66, 31.15], [2.64, 7.76, 31.17], [2.64, 9.66, 28.62], [0.0, 7.76, 28.64], [0.0, 9.66, 26.06], [2.64, 7.75, 26.06], [2.63, 9.68, 23.54], [0.0, 7.77, 23.55], [0.0, 9.99, 20.68], [2.37, 7.87, 21.15], [0.0, 5.84, 31.15], [2.64, 3.94, 31.17], [2.64, 5.84, 28.62], [0.0, 3.94, 28.64], [0.0, 5.84, 26.06], [2.64, 3.93, 26.06], [2.7, 5.86, 23.53], [0.0, 3.91, 23.63], [0.01, 5.69, 21.06], [2.58, 3.89, 21.12], [0.0, 2.03, 31.15], [-2.65, 7.76, 31.17], [-2.64, 9.66, 28.62], [0.0, 0.12, 28.64], [0.0, 2.03, 26.06], [-2.64, 7.75, 26.06], [-2.63, 9.68, 23.54], [0.0, 0.13, 23.51], [0.0, 1.91, 20.82], [-2.36, 7.87, 21.15], [0.0, 13.48, 31.15], [-2.65, 3.94, 31.17], [-2.64, 5.84, 28.62], [0.0, 11.57, 28.64], [0.0, 13.48, 26.06], [-2.64, 3.93, 26.06], [-2.69, 5.86, 23.53], [0.0, 11.56, 23.47], [0.0, 13.5, 20.77], [-2.57, 3.9, 21.12]], "largest_force_eV_per_A": 0.022}, "run_times": ["structure search with the learned potential PET-MAD and D3 (112 atoms): 143 s on 16 vCPUs (AMD EPYC).", "r²SCAN+rVV10 relaxation of a slab in our DFT code, 3 runs (40 to 112 atoms): 31 to 211 s each on 16 vCPUs (AMD EPYC, Intel Xeon).", "r²SCAN+rVV10 single point of a slab in our DFT code, 3 runs (40 to 112 atoms): 38 to 567 s each on 16 vCPUs (AMD EPYC, Intel Xeon)."]}